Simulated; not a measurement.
{"formula": "Sr2P4O12·6H2O", "space_group": "P-1", "property": "surface energy and band edges", "of": {"face": "(1 0 0)", "termination": "OH2 (out of PO3H2), with Sr at 2.07 Å, O at 2.33 Å, 2 O at 2.69 Å, PO2 (out of PO3H2) at 2.99 Å and H at 3.21 Å beneath it as cut"}, "method": {"name": "r²SCAN on a slab, with HSE06 for the band edges that are marked so", "program": "dft", "known_error": "In our tests on ten faces, ionisation energies were on average 0.4 eV off in HSE06 and 0.8 in r²SCAN, and up to 1.1 and 1.7 too low (MgO), and seven faces' affinities 0.3 and 0.4 eV off on average, and up to 0.9 and 1.2; the surface energy is untested."}, "notes": ["The band edges are the crystal's own, and leave out the face's states in the gap.", "The cut isn't flat, but goes round some atoms.", "The cut breaks 6.5 Sr–O (2.58 to 2.59 Å) bonds per nm², besides 9.8 H···O (1.81 to 1.83 Å) hydrogen bonds, for the two new faces together.", "The slab is bare and stoichiometric. A learned potential (PET-OMat) chose its cut and starting positions, from which r²SCAN relaxed it, with its middle held. A reconstruction may have been missed.", "The remaining notes are on the crystal's structure and ground state.", "A real form can lie above another if it is made at high pressure or temperature. DFT can also misrank two forms, as r²SCAN puts rutile above anatase, and hcp Co above bcc.", "The gap in r²SCAN is typically 20 to 30% too narrow, by our tests."], "caution": "Some of these results are doubtful; see the notes after them.", "values": {"surface_energy_J_per_m2": 0.39, "ionisation_energy_eV": 7.24, "electron_affinity_eV": 1.06, "ionisation_energy_hse06_eV": 8.11, "electron_affinity_hse06_eV": 0.72, "gap_at_face_eV": 6.05, "filled_surface_states_above_valence_top_eV": 0.14, "tensile_surface_stress_averaged_over_directions_N_per_m": 0.0, "outer_atoms_move_out_from_slab_middle_A": {"H": {"least": -0.94, "greatest": -0.09}, "O": -0.42}}, "structure": {"cell": {"a": 6.619, "b": 7.335, "c": 8.575, "alpha": 102.09, "beta": 109.91, "gamma": 95.34}, "sites": [["Sr", "2i", 0.096, 0.254, 0.1912], ["H", "2i", 0.2308, 0.5107, 0.7409], ["H", "2i", 0.2518, 0.4664, 0.913], ["H", "2i", 0.3411, 0.3264, 0.5716], ["H", "2i", 0.2824, 0.1441, 0.8973], ["H", "2i", 0.3432, 0.5317, 0.5556], ["H", "2i", 0.4772, 0.2958, 0.0415], ["P", "2i", 0.2593, 0.8037, 0.2608], ["P", "2i", 0.3435, 0.9077, 0.6263], ["O", "2i", 0.1393, 0.8974, 0.1274], ["O", "2i", 0.195, 0.9169, 0.7227], ["O", "2i", 0.2018, 0.8875, 0.4274], ["O", "2i", 0.2426, 0.5713, 0.8577], ["O", "2i", 0.2442, 0.4127, 0.5332], ["O", "2i", 0.2354, 0.5951, 0.2239], ["O", "2i", 0.3177, 0.2591, 0.9897], ["O", "2i", 0.4813, 0.1193, 0.6759], ["O", "2i", 0.4946, 0.7677, 0.6383]], "relaxed_in": "r²SCAN", "starting_structure": "a measured one from the Crystallography Open Database", "slab": {"atoms": 108, "thickness_A": 18.4, "surface_cell": {"a": 7.34, "b": 8.58, "gamma": 102.1}}}, "ground_state": {"method": "r²SCAN", "program": "dft", "energy_above_hull_meV_per_atom": 25, "magnetic_order": "none"}, "notes_on_the_results": {"notes": ["Relaxing moves H atoms by up to 1.7 Å, so the values are of a face that has rearranged, and may no longer end as it was cut.", "The gap is wider than any in our tests, so the band edges may be off by more than in those.", "Another cut of this face gives 0.39 J/m².", "The remaining notes are on the crystal's structure and ground state.", "The crystal lies 25 meV per atom above another structure of this formula, one built by analogy with a form of CaH₆P₂O₉, in space group P-1 too but with its atoms arranged differently."]}, "run_times": {"this_property": ["The learned potential PET-OMat, first guess at the structure, which DFT may not use (36 atoms): 18 s on 4 vCPUs (AMD EPYC).", "The learned potential PET-OMat, screening and relaxations of candidate slabs, 4 runs: from 2.6 min (at most 128 atoms, 1 face) to 12 min (at most 128 atoms, 13 faces) on 16 vCPUs (Intel Xeon), summing to 26 min.", "r²SCAN relaxation in a fixed cell, 8 runs (cell with vacuum): from 36 s (108 atoms, 6 k-points, 9 steps) to 2.0 min (72 atoms, 6 k-points, 16 steps) on 16 vCPUs, summing to 9.8 min.", "r²SCAN single point, 15 runs: from 11 s (72 atoms, 12 k-points, cell with vacuum) to 47 s (108 atoms, 12 k-points, cell with vacuum) on 16 vCPUs, summing to 5.8 min.", "r²SCAN single point with band energies, 5 runs: from 7 s (36 atoms, 24 k-points, bands at 1 k-point) to 2.1 min (108 atoms, 12 k-points, bands at 20 k-points, cell with vacuum) on 16 vCPUs, summing to 6.2 min.", "r²SCAN single point with band energies (36 atoms, 18 k-points, bands at 1 k-point): 26 s on 4 vCPUs (Intel Xeon).", "HSE06 single point with band energies (36 atoms, 18 k-points, bands at 1 k-point): 36 s on 16 vCPUs (Intel Xeon).", "HSE06 single point, 4 runs (72 atoms, 4 k-points, cell with vacuum): 76 s to 2.0 min each on 16 vCPUs (Intel Xeon), summing to 6.4 min.", "Together these used 15 vCPU-hours.", "These runs were for 4 cuts of its faces together."]}}